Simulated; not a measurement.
{"formula": "BaSi4O9", "space_group": "P-6c2", "property": "point defect", "of": {"defect": "P on Si's site", "site": ["Si", "6k", 0.4544, 0.0328, 0.25]}, "method": {"name": "DD-RSH-CAM supercell at one k-point, with the atoms relaxed from where r²SCAN left them after a search in PBEsol, and corrected for its size, with r²SCAN's changes of energy in a larger supercell of 224 atoms", "program": "VASP 6.6.1, with our DFT code for the band gap and the permittivities, and pydefect 0.10.1 for the correction", "known_error": "Seventeen donors' levels were 0.19 eV from measured ones on average, but the six deeper than 0.1 eV were 0.4 off and the worst 1.7; those tests had no larger supercell and no relaxation in the hybrid."}, "notes": ["Only the nearest neighbours are listed, so longer bonds may be left out. An element's sites are numbered in the order in which the structure lists them.", "In our tests on nine oxides of Zn, Cd or main-group metals, DD-RSH-CAM's gap was always wider than the measured one, by 0.7 eV on average. So this gap may be too wide, and levels may lie nearer one edge or both than is given.", "The remaining notes are on the crystal's structure and ground state.", "The gap in r²SCAN is typically 20 to 30% too narrow, by our tests."], "structure": {"cell": {"a": 6.511, "c": 9.376}, "sites": [["Ba", "2a", 0, 0, 0], ["Si", "2c", "1/3", "2/3", 0], ["Si", "6k", 0.4544, 0.0328, 0.25], ["O", "6k", 0.4024, 0.2567, 0.25], ["O", "12l", 0.1102, 0.4395, 0.107]], "relaxed_in": "r²SCAN", "starting_structure": "a calculated one from the Materials Project"}, "values": {"host_band_gap_eV": 8.5, "stable_charges": [1, -1], "transition_levels": [{"charges": "+1/-1", "above_valence_band_eV": 6.67, "below_conduction_band_eV": 1.83}]}, "ground_state": {"method": "r²SCAN", "program": "our DFT code", "energy_above_hull_meV_per_atom": 9, "magnetic_order": "none"}, "notes_on_the_results": {"notes": ["Charges from +1 to −1 were calculated, in a supercell of 84 atoms whose images lie 11.3 Å apart. There, at one mean-value k-point, away from Γ, VASP relaxed 22 defect structures with PBEsol, and then, with r²SCAN, the best at each charge that the defect held. A relaxation stops, often at its first step in the second functional, once it is predicted to gain under 4 meV more in the first or 8 meV in the second, and that gain is counted. One that runs out of steps may have up to 50 meV left. The size correction (after Kumagai and Oba) uses a static permittivity of 7.6 to 8.3 by axis. Each of two sites of Si had its own search through the charges. The numbers here are for the site Si2, on which the defect costs least in r²SCAN, to within 0.05 eV, at a charge of −1.", "VASP then relaxed the perfect cell and four of the defect's structures in DD-RSH-CAM, on the same lattice. The perfect cell's atoms moved by up to 0.03 Å, which gained 0.31 eV, and the defect's structures were given the same moves beforehand. The valence-band top is the perfect cell's highest level, moved by r²SCAN's step from its k-point to the true top. The gap of 8.50 eV is DD-RSH-CAM's by our DFT code on r²SCAN's structure, less the 0.10 eV by which relaxing narrowed it at the cell's k-point. DD-RSH-CAM's share of exact exchange falls from 100% at short range to 36% at long range, which is the inverse of the crystal's electronic permittivity, and is half way between at 0.3 Å.", "With r²SCAN, VASP also relaxed the states that are stable or nearly so in a larger supercell, of 224 atoms whose images lie 14.7 Å apart, and corrected them likewise. That changed their energies by 0.00 eV at +1, −0.05 eV at 0 and −0.01 eV at −1. DD-RSH-CAM wasn't run in that cell, and its energies at those charges are given the same changes.", "As the Fermi level rises through the gap, the defect's charge goes from +1 to −1. (+1/−1) lies 6.67 eV above the valence-band top and 1.83 eV below the conduction-band bottom. It takes more than one electron at once (negative U), and there the charge 0 lies 1.30 eV higher.", "Counting from the valence-band top, the study from r²SCAN's energies, in HSE06's gap of 6.2 eV, has (+1/−1) at 4.82 eV. That puts (+1/−1) 1.36 eV below HSE06's conduction-band bottom.", "At a charge of +1, it has 4 O at 1.49 to 1.55 Å, where Si had 4 O at 1.59 to 1.64 Å. At a charge of −1, it has 3 O at 1.58 to 1.68 Å, where Si had 4 O at 1.59 to 1.64 Å (of which 1 O is now 2.79 Å away), and one O atom has moved 1.2 Å away from the defect's site.", "The defect's own relaxation in DD-RSH-CAM gained 0.03 eV at +1, 0.20 eV at 0 and 0.08 eV at −1.", "The levels on the other site are only for information, and are from r²SCAN's energies in the first supercell, counted from HSE06's valence-band top. On Si1 it costs 1.21 eV more in mid-gap, and has (+1/0) at 5.30 eV; (0/−1) unsettled at 5.40 eV."]}, "run_times": {"this_property": ["Our DFT code, r²SCAN DFPT permittivity and Born charges with their ground state (28 atoms, 48 k-points, further k-points of its own for the field's response): 20 s on 16 vCPUs (AMD EPYC).", "Our DFT code, RPA@r²SCAN dielectric matrix at one q-point with its ground state (28 atoms, 4 k-points, 1,436 empty bands, 150 eV screening cutoff): 46 s on 16 vCPUs (AMD EPYC).", "Our DFT code, DD-RSH-CAM single point (28 atoms, 18 k-points): 43 s on 16 vCPUs (AMD EPYC).", "Our DFT code, DD-RSH-CAM's screened stand-in single point with band energies (28 atoms, 18 k-points, bands at 2 k-points): 76 s on 16 vCPUs (AMD EPYC).", "Our DFT code, r²SCAN single point (28 atoms, 48 k-points): 16 s on 4 vCPUs (Intel Xeon 6975P-C).", "Our DFT code, HSE06 single point with band energies (28 atoms, 18 k-points, bands at 2 k-points): 70 s on 16 vCPUs (AMD EPYC).", "Our DFT code, r²SCAN single point with band energies (28 atoms, 75 k-points, bands at 4 k-points): 17 s on 4 vCPUs (AMD EPYC).", "Our DFT code, r²SCAN DFPT Γ-point phonons, permittivity and Born charges with their ground state (28 atoms, 48 k-points, further k-points of its own for the field's response): 5 s on one H100 GPU.", "pydefect, finite-size charge corrections, 33 runs: 2 to 3 s each on 4 vCPUs, summing to 70 s.", "Its runs, timed or not, include those on the perfect crystal, and the semilocal search for the defect's structures."]}}